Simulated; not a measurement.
{"formula": "Sm3Co3Ga", "space_group": "Cmcm", "property": "orbital make-up of the electronic states", "method": {"name": "r²SCAN, with Löwdin's projections of the states", "program": "our DFT code", "known_error": "In our tests on 61 crystals, our DFT code and VASP agreed within 0.05 eV on a centre and 1 point on a share nine times in ten, but another choice of orbitals often changes a share by 10 to 60% of itself, and typically moves a centre by 0.1 eV, or by 0.3 for an early metal's d and 0.7 for a metal's p."}, "notes": ["Our DFT code projects the states on free atoms' orbitals, made orthogonal by Löwdin's method, and our own script averages over energy, so counts and shares are approximate.", "A shell's centre is the mean energy of the middle 80% of its filled states, over all its element's atoms, and its marks are the means around their 10% and 90% points. Its count includes its share of the bonds, so a formally empty shell has one too.", "Energies are from the Fermi level, and states are counted down to −12 eV, or −17 for Sm 5d, Ga 4s and Ga 4p. A shell may have gaps between its marks, so its centre is a mean and needn't be a level. Weight in a distant band can pull a mark far out, and the centre too.", "Densities of states are of both spins, and are converged to about 5%, except beside narrow peaks and in dips. Those at the Fermi level are averaged over about 0.1 eV, so beside a steep edge they take in its tail.", "The rest of the states lies in shells that aren't named, such as most elements' outer s, or in no orbital, as between the atoms. Most metals' empty p shells aren't projected on, so their neighbours' counts and shares take in part of that weight.", "The d shell of Sm is wide enough to take in part of the neighbours' states, so its weight in the filled states and at the Fermi level can be too high.", "The remaining notes are on the crystal's structure and ground state.", "Sm is calculated as trivalent, with its 4f electrons held in the core, so their moment and levels are left out. Its PAW file is pslibrary's, regenerated with an added f projector that was set by agreement with VASP.", "r²SCAN puts the magnetic metals Cr, Fe and Co too low in energy beside many of their compounds, so one that has been made can seem unstable, most of all where that element is among its competing phases.", "r²SCAN can give a metal moments that are too large, or that the real one lacks, and can choose the wrong order."], "values": {"filled_shells": {"Sm 5d": {"electrons_per_atom": 2.3, "centre_eV": -1.97, "lower_mark_eV": -4.3, "upper_mark_eV": -0.4}, "Co 3d": {"electrons_per_atom": 7.8, "centre_eV": -2.17, "lower_mark_eV": -3.6, "upper_mark_eV": -0.8}, "Ga 4s": {"electrons_per_atom": 1.2, "centre_eV": -6.89, "lower_mark_eV": -7.8, "upper_mark_eV": -3.2}, "Ga 4p": {"electrons_per_atom": 2.5, "centre_eV": -2.5, "lower_mark_eV": -4.6, "upper_mark_eV": -0.5}}, "states_at_the_fermi_level_per_eV_per_atom": 0.67, "mean_states_per_eV_per_atom_in_ranges_from_the_fermi_level": {"−1.5 to 0 eV": 1.0, "−0.3 to 0 eV": 0.59, "0 to 0.3 eV": 0.74, "0 to 1.5 eV": 1.08}, "shares_at_the_fermi_level_percent": {"Sm 5d": 38, "Co 3d": 38, "Ga 4p": 11, "Ga 4s": 1, "the rest": 12}, "states_at_the_fermi_level_per_eV_per_atom_of_its_element": {"Sm 5d": 0.59, "Co 3d": 0.58, "Ga 4s": 0.034, "Ga 4p": 0.53}}, "structure": {"cell": {"a": 4.278, "b": 10.446, "c": 12.588}, "sites": [["Sm", "4c", 0, -0.0184, 0.25], ["Sm", "8f", 0, 0.2705, 0.1061], ["Co", "4c", 0, 0.664, 0.25], ["Co", "8f", 0, 0.4349, 0.5865], ["Ga", "4a", 0, 0, 0]], "relaxed_in": "r²SCAN", "starting_structure": "a calculated one from the Materials Project"}, "ground_state": {"method": "r²SCAN", "program": "our DFT code", "energy_above_hull_meV_per_atom": 50, "magnetic_order_without_4f_moments": "antiferromagnetic"}, "notes_on_the_results": {"notes": ["Within 1.5 eV of the Fermi level the density of states, per eV and atom and averaged over about 0.1 eV, is highest (1.44) at −0.85 eV. Within 1.5 eV of the Fermi level it is lowest (0.59) at −0.10 eV."]}, "run_times": {"this_property": ["Our DFT code, r²SCAN single point with density of states (28 atoms, 96 k-points, 630-point k-mesh for the density of states, spin-polarised): 4.0 min on 16 vCPUs (AMD EPYC)."]}}